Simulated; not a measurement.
{"material": "monolayer SnS₂ on Y(10-10)", "family": "contacts to monolayer semiconductors", "design": {"channel": "SnS2", "contact": "Y", "face": "(10-10)"}, "system": "monolayer SnS₂ on Y(10-10)", "channel": "SnS₂", "contact": "Y", "contact_structure": "hcp", "contact_face": "(10-10)", "method": "One unstrained sheet on a slab of the contact, relaxed in r²SCAN+rVV10 by our DFT code, with 0.1 eV of Gaussian smearing, from a structure that the learned potential PET-MAD had chosen and relaxed. The free sheet's HSE06 band edges, with spin–orbit shifts from r²SCAN in VASP, are placed by the electrostatic potential at the sheet's innermost atoms. The values are the cells' weighted mean.", "check_against_measurements": {"summary": "Against published spectra of 18 monolayers on clean conductors (such as those of Bruix et al.), hole barriers were 0.20 eV off (root mean square, and 0.64 at worst), and the change from one channel to another 0.13 eV off, while three monolayer transistors' electron barriers (Xing et al. and Liu et al.) were 0.16 to 0.63 eV under the calculated ones. The change from one contact to another is much less sure: in those spectra it was 0.23 eV off, no better than predicting no change (0.20), and in devices, mostly of thicker flakes that were calculated as one sheet, it was 0.34 eV off against 0.42, a gain that rests on one laboratory's series, with only 5 of 14 large calculated changes measured at half their size or more. One more measured contact gave no result, as its relaxation didn't settle. A later comparison, with one spectrum each of MoSSe, WSSe, PtTe₂, phosphorene, arsenene and PbI₂ (such as that of Sakano et al.), was worse: their hole barriers were 0.38 eV off (0.73 for phosphorene), and a change of channel 0.41 eV, against 0.73 for predicting none. Beyond those, only the dichalcogenides of Mo and W, PtSe₂, InSe and GaSe were compared. The other properties, the metallic compounds and most of the other contacts weren't.", "properties": {"electron barrier": {"bar": "missed, with an error of 0.23 eV in a change of contact in spectra, against 0.20 for predicting no change, though it met the bar in devices and, over all the spectra, for a change of channel", "least_change_taken_as_resolved": "0.45 eV"}, "hole barrier": {"bar": "missed, with an error of 0.23 eV in a change of contact in spectra, against 0.20 for predicting no change, though it met the bar in devices and, over all the spectra, for a change of channel", "least_change_taken_as_resolved": "0.45 eV"}}, "failed": {"a barrier's change between two contacts, against spectra": "an error in a change of 0.23 eV, against a bar of 0.40 and 0.20 for predicting no change, though it beat that against devices"}}, "limits": "This is an ideal, clean and static contact to an undoped sheet, unlike a metal that is evaporated straight onto one. The free sheet's edges are moved rigidly, which leaves out the contact's screening of the gap and the mixing of their states. Barriers read from transistors can be far lower. Only pure Fe, Co and Ni have spin, and no charge density wave is looked for, though a contact's free top layer can relax into one. The sheet can shift one thin slab's work function by up to about 0.3 eV.", "caution": "Some of these results are doubtful; see the notes after them.", "definitions": "The electron barrier is the sheet's conduction edge less the Fermi level, and the hole barrier the Fermi level less its valence edge. The spacing is between the two facing planes of atoms. The work of separation parts the two without letting either relax.", "free_sheet": {"structure": "1T", "lattice_A": [3.655, 3.655], "ionisation_energy_eV": 7.399, "electron_affinity_eV": 4.935}, "values": {"electron_barrier_eV": 0.118, "hole_barrier_eV": 2.346, "work_function_of_slab_underside_eV": 3.433, "vacuum_level_change_on_adding_sheet_eV": 1.567, "rigid_work_of_separation_J_per_m2": 11.937, "spacing_between_outer_planes_A": -0.967}, "cells": [{"contact_thickness": "6 planes", "contact_strains": [0.0338, -0.0313], "area_A2": 104.13, "weight": 0.5, "values": {"electron_barrier_eV": 0.014, "hole_barrier_eV": 2.45, "work_function_of_slab_underside_eV": 3.438, "vacuum_level_change_on_adding_sheet_eV": 1.517, "rigid_work_of_separation_J_per_m2": 11.592, "spacing_between_outer_planes_A": -0.783}, "largest_force_eV_per_A": 0.032, "structure_from_learned_potential": {"cell_A": [[3.655, 0.0, 0.0], [-1.828, 28.489, 0.0], [0.0, 0.0, 27.73]], "symbols": ["Sn", "S", "S", "Sn", "S", "S", "Sn", "S", "S", "Sn", "S", "S", "Sn", "S", "S", "Sn", "S", "S", "Sn", "S", "S", "Sn", "S", "S", "Sn", "S", "S", "Y", "Y", "Y", "Y", "Y", "Y", "Y", "Y", "Y", "Y", "Y", "Y", "Y", "Y", "Y", "Y", "Y", "Y", "Y", "Y", "Y", "Y", "Y", "Y", "Y", "Y", "Y", "Y", "Y", "Y"], "positions_A": [[-0.032, -0.238, 17.693], [-0.044, 2.079, 18.731], [1.746, 1.427, 13.514], [1.774, 3.032, 17.146], [1.653, 5.159, 18.623], [5.194, 5.403, 13.944], [-0.19, 6.504, 17.462], [-0.238, 8.055, 19.546], [1.313, 8.689, 12.378], [1.607, 9.646, 18.805], [1.772, 11.362, 20.73], [3.046, 9.558, 15.8], [-0.067, 12.482, 19.277], [0.126, 14.715, 20.346], [2.901, 13.151, 15.166], [1.95, 15.286, 18.517], [2.11, 17.758, 19.34], [4.133, 16.692, 16.331], [0.298, 18.849, 17.917], [0.08, 20.794, 20.7], [2.19, 19.424, 14.944], [1.899, 21.811, 19.415], [1.878, 24.295, 20.262], [3.963, 22.625, 14.658], [0.043, 24.84, 18.553], [-0.026, 27.4, 19.238], [0.092, 26.335, 13.852], [-1.458, 21.594, 16.329], [-1.289, 16.874, 14.444], [-2.49, 11.541, 16.397], [-0.329, 7.329, 14.17], [0.008, -0.318, 14.429], [0.359, 20.122, 13.155], [1.008, 13.818, 13.266], [-0.736, 10.77, 13.486], [3.465, 3.469, 13.407], [-1.619, 24.378, 13.624], [0.366, 22.792, 11.015], [0.731, 17.094, 11.015], [1.097, 11.396, 11.015], [1.462, 5.698, 11.015], [1.828, 0.0, 11.015], [2.376, 19.943, 9.997], [2.741, 14.245, 9.997], [3.107, 8.547, 9.997], [3.472, 2.849, 9.997], [2.01, 25.64, 9.997], [2.193, 22.792, 8.042], [2.559, 17.094, 8.042], [2.924, 11.396, 8.042], [3.29, 5.698, 8.042], [3.655, 0.0, 8.042], [0.548, 19.943, 7.0], [0.914, 14.245, 7.0], [1.279, 8.547, 7.0], [1.645, 2.849, 7.0], [0.183, 25.64, 7.0]]}, "structure_after_dft": {"cell_A": [[3.655, 0.0, 0.0], [-1.828, 28.489, 0.0], [0.0, 0.0, 27.73]], "symbols": ["Sn", "S", "S", "Sn", "S", "S", "Sn", "S", "S", "Sn", "S", "S", "Sn", "S", "S", "Sn", "S", "S", "Sn", "S", "S", "Sn", "S", "S", "Sn", "S", "S", "Y", "Y", "Y", "Y", "Y", "Y", "Y", "Y", "Y", "Y", "Y", "Y", "Y", "Y", "Y", "Y", "Y", "Y", "Y", "Y", "Y", "Y", "Y", "Y", "Y", "Y", "Y", "Y", "Y", "Y"], "positions_A": [[-0.441, -1.094, 18.212], [-0.44, 1.216, 19.22], [1.635, 1.152, 13.627], [1.398, 1.746, 17.342], [1.445, 4.115, 18.319], [5.176, 5.039, 13.893], [-0.392, 5.464, 17.188], [-0.529, 6.855, 19.447], [1.307, 8.448, 12.336], [1.286, 8.492, 18.833], [1.275, 9.98, 20.956], [3.009, 8.967, 15.794], [-0.579, 11.164, 19.484], [-0.63, 13.499, 20.389], [2.999, 12.406, 15.435], [1.188, 13.957, 18.597], [1.034, 16.467, 19.355], [4.414, 15.55, 15.376], [-0.805, 17.538, 17.937], [-0.847, 19.598, 19.432], [2.232, 19.802, 15.154], [0.807, 21.122, 18.294], [0.753, 23.002, 20.033], [3.916, 23.002, 13.906], [-1.022, 23.977, 18.495], [-0.443, 26.354, 19.614], [-0.04, 26.396, 14.897], [-1.526, 22.3, 15.777], [-1.084, 17.205, 14.631], [-2.472, 10.861, 16.678], [-0.337, 6.936, 14.082], [-0.138, -0.102, 15.202], [0.426, 20.119, 13.21], [1.186, 13.513, 13.722], [-0.625, 10.358, 13.562], [3.394, 3.169, 13.291], [-1.754, 25.14, 13.407], [0.366, 22.792, 11.09], [0.731, 17.094, 11.09], [1.097, 11.396, 11.09], [1.462, 5.698, 11.09], [1.828, 0.0, 11.09], [2.376, 19.943, 9.969], [2.741, 14.245, 9.969], [3.107, 8.547, 9.969], [3.472, 2.849, 9.969], [2.01, 25.64, 9.969], [2.193, 22.792, 8.075], [2.559, 17.094, 8.075], [2.924, 11.396, 8.075], [3.29, 5.698, 8.075], [3.655, 0.0, 8.075], [0.548, 19.943, 6.971], [0.914, 14.245, 6.971], [1.279, 8.547, 6.971], [1.645, 2.849, 6.971], [0.183, 25.64, 6.971]]}}, {"contact_thickness": "8 planes", "contact_strains": [0.0338, -0.0313], "area_A2": 104.13, "weight": 0.5, "values": {"electron_barrier_eV": 0.222, "hole_barrier_eV": 2.242, "work_function_of_slab_underside_eV": 3.428, "vacuum_level_change_on_adding_sheet_eV": 1.617, "rigid_work_of_separation_J_per_m2": 12.282, "spacing_between_outer_planes_A": -1.151}, "largest_force_eV_per_A": 0.117, "structure_from_learned_potential": {"cell_A": [[3.655, 0.0, 0.0], [-1.828, 28.489, 0.0], [0.0, 0.0, 31.019]], "symbols": ["Sn", "S", "S", "Sn", "S", "S", "Sn", "S", "S", "Sn", "S", "S", "Sn", "S", "S", "Sn", "S", "S", "Sn", "S", "S", "Sn", "S", "S", "Sn", "S", "S", "Y", "Y", "Y", "Y", "Y", "Y", "Y", "Y", "Y", "Y", "Y", "Y", "Y", "Y", "Y", "Y", "Y", "Y", "Y", "Y", "Y", "Y", "Y", "Y", "Y", "Y", "Y", "Y", "Y", "Y", "Y", "Y", "Y", "Y", "Y", "Y", "Y", "Y", "Y", "Y"], "positions_A": [[-0.141, -0.206, 21.171], [-0.208, 2.089, 22.273], [1.573, 1.548, 17.528], [1.604, 3.161, 20.775], [1.496, 5.27, 22.31], [5.16, 5.368, 17.213], [-0.338, 6.494, 21.012], [-0.376, 8.175, 22.988], [1.256, 8.735, 15.64], [1.458, 9.682, 22.129], [1.531, 11.447, 24.019], [3.066, 9.544, 19.045], [-0.288, 12.512, 22.535], [-0.154, 14.779, 23.579], [2.947, 13.147, 18.443], [1.642, 15.305, 21.745], [1.766, 17.708, 22.837], [4.422, 16.86, 19.46], [-0.053, 19.006, 21.642], [-0.175, 20.773, 23.835], [2.873, 19.82, 18.065], [1.664, 21.901, 22.556], [1.738, 24.236, 23.521], [3.143, 23.135, 18.859], [-0.088, 25.025, 21.834], [-0.141, 27.505, 22.745], [-0.227, 26.376, 17.095], [-2.516, 21.213, 19.512], [-1.034, 17.095, 17.64], [-2.492, 11.562, 19.698], [-0.357, 7.303, 17.422], [-0.251, -0.305, 17.806], [1.009, 20.012, 16.152], [1.056, 13.9, 16.557], [-0.691, 10.825, 16.796], [3.375, 3.387, 16.685], [-2.073, 24.379, 17.215], [0.366, 22.792, 14.303], [0.731, 17.094, 14.303], [1.097, 11.396, 14.303], [1.462, 5.698, 14.303], [1.828, 0.0, 14.303], [2.376, 19.943, 13.276], [2.741, 14.245, 13.276], [3.107, 8.547, 13.276], [3.472, 2.849, 13.276], [2.01, 25.64, 13.276], [2.193, 22.792, 11.166], [2.559, 17.094, 11.166], [2.924, 11.396, 11.166], [3.29, 5.698, 11.166], [3.655, 0.0, 11.166], [0.548, 19.943, 10.09], [0.914, 14.245, 10.09], [1.279, 8.547, 10.09], [1.645, 2.849, 10.09], [0.183, 25.64, 10.09], [0.366, 22.792, 8.092], [0.731, 17.094, 8.092], [1.097, 11.396, 8.092], [1.462, 5.698, 8.092], [1.828, 0.0, 8.092], [2.376, 19.943, 7.0], [2.741, 14.245, 7.0], [3.107, 8.547, 7.0], [3.472, 2.849, 7.0], [2.01, 25.64, 7.0]]}, "structure_after_dft": {"cell_A": [[3.655, 0.0, 0.0], [-1.828, 28.489, 0.0], [0.0, 0.0, 31.019]], "symbols": ["Sn", "S", "S", "Sn", "S", "S", "Sn", "S", "S", "Sn", "S", "S", "Sn", "S", "S", "Sn", "S", "S", "Sn", "S", "S", "Sn", "S", "S", "Sn", "S", "S", "Y", "Y", "Y", "Y", "Y", "Y", "Y", "Y", "Y", "Y", "Y", "Y", "Y", "Y", "Y", "Y", "Y", "Y", "Y", "Y", "Y", "Y", "Y", "Y", "Y", "Y", "Y", "Y", "Y", "Y", "Y", "Y", "Y", "Y", "Y", "Y", "Y", "Y", "Y", "Y"], "positions_A": [[1.31, -0.875, 21.097], [1.314, 1.108, 22.642], [1.377, 1.896, 17.86], [3.138, 1.996, 21.073], [1.296, 4.41, 21.072], [5.012, 5.441, 17.166], [-0.531, 5.981, 20.372], [-0.59, 7.286, 22.664], [1.276, 8.775, 15.687], [1.232, 8.922, 22.027], [1.217, 10.421, 24.155], [3.037, 9.525, 19.078], [-0.612, 11.649, 22.785], [-0.617, 13.896, 23.754], [3.032, 13.075, 18.643], [1.212, 14.356, 21.86], [3.045, 16.299, 21.411], [4.917, 16.873, 17.146], [1.265, 18.685, 21.227], [1.179, 19.693, 23.518], [3.17, 20.249, 18.326], [3.083, 21.085, 22.122], [3.12, 23.328, 23.626], [3.208, 23.708, 18.394], [1.291, 23.972, 21.99], [1.299, 26.446, 22.545], [-0.458, 27.087, 16.922], [-2.294, 21.978, 19.454], [-0.565, 17.542, 19.071], [-2.445, 11.452, 19.932], [-0.486, 7.351, 17.389], [-0.453, 0.07, 18.367], [1.332, 19.666, 16.499], [1.198, 13.996, 16.836], [-0.638, 10.827, 16.855], [3.2, 3.463, 16.724], [-2.272, 25.043, 16.96], [0.366, 22.792, 14.402], [0.731, 17.094, 14.402], [1.097, 11.396, 14.402], [1.462, 5.698, 14.402], [1.828, 0.0, 14.402], [2.376, 19.943, 13.336], [2.741, 14.245, 13.336], [3.107, 8.547, 13.336], [3.472, 2.849, 13.336], [2.01, 25.64, 13.336], [2.193, 22.792, 11.299], [2.559, 17.094, 11.299], [2.924, 11.396, 11.299], [3.29, 5.698, 11.299], [3.655, 0.0, 11.299], [0.548, 19.943, 10.159], [0.914, 14.245, 10.159], [1.279, 8.547, 10.159], [1.645, 2.849, 10.159], [0.183, 25.64, 10.159], [0.366, 22.792, 8.227], [0.731, 17.094, 8.227], [1.097, 11.396, 8.227], [1.462, 5.698, 8.227], [1.828, 0.0, 8.227], [2.376, 19.943, 7.131], [2.741, 14.245, 7.131], [3.107, 8.547, 7.131], [3.472, 2.849, 7.131], [2.01, 25.64, 7.131]]}}], "notes_on_the_results": {"notes": ["in the first cell, the contact's top atoms have rearranged, by up to 2.23 Å over the learned potential's relaxation and DFT's, while the slab's underside was held flat, so the barriers and the step in the vacuum level include any change that this makes in the contact", "in the first cell, the atoms of the sheet's lowest plane lie from −2.94 to 0.52 Å over the contact's top plane, and the barriers are means over places that differ by up to 0.57 eV", "in the second cell, the contact's top atoms have rearranged, by up to 2.04 Å over the learned potential's relaxation and DFT's, while the slab's underside was held flat, so the barriers and the step in the vacuum level include any change that this makes in the contact", "in the second cell, the atoms of the sheet's lowest plane lie from −3.15 to 0.24 Å over the contact's top plane, and the barriers are means over places that differ by up to 0.45 eV", "in the slab's own method the sheet's conduction edge lies at −0.11 eV from the Fermi level, so with 0.1 eV of smearing electrons enter that band and hold the Fermi level there; the electron barrier uses HSE06's edge with its spin–orbit shift, which lies at +0.23 eV from that one", "a bond in the sheet has changed by over 10%, so the barriers only say where the free sheet's edges would lie"]}, "run_times": ["starting structure from the learned potential PET-MAD, 2 runs (57 to 67 atoms): 75 to 86 s each on 16 vCPUs (AMD EPYC).", "r²SCAN+rVV10 relaxation in our DFT code, 5 runs (57 to 67 atoms): 3,739 to 5,487 s each on 16 vCPUs (AMD EPYC, Intel Xeon).", "r²SCAN+rVV10 single point in our DFT code, 2 runs (57 to 67 atoms): 151 to 268 s each on 16 vCPUs (AMD EPYC, Intel Xeon).", "r²SCAN+rVV10 single points on the whole and its two parts in our DFT code, 2 runs (57 to 67 atoms): 315 to 572 s each on 16 vCPUs (AMD EPYC, Intel Xeon)."]}